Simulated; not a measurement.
{"formula": "PdTi2S4", "space_group": "Fd-3m", "property": "Bader charges", "method": {"name": "r²SCAN, with Bader's analysis of the density", "program": "our DFT code", "known_error": "In our tests on over 100 crystals, our DFT code's and VASP's mean charges of an element differed by 0.01 e in the median, and by about 0.3 e at most, in perchlorates, where our DFT code's match a calculation with all the electrons."}, "notes": ["A Bader charge is not an oxidation state: in a salt it's usually smaller, and in an alloy it also counts how the atoms share the space.", "Our own script averages the atoms' charges, and gives any maximum of the density on a bond between two like atoms of a non-metal or metalloid to those atoms.", "Electrons between the atoms, as in an electride, count as an atom's unless the density has a maximum there."], "caution": "The crystal's structure or ground state is in some doubt; see the notes after the results.", "values": {"mean_charges_e": {"Pd": 0.3, "Ti": 1.8, "S": -0.98}, "mean_basin_volumes_Å3": {"Pd": 19.7, "Ti": 9.2, "S": 22.8}}, "structure": {"origin_choice": 2, "cell": {"a": 10.109}, "sites": [["Pd", "8a", 0.125, 0.125, 0.125], ["Ti", "16d", 0.5, 0.5, 0.5], ["S", "32e", 0.2582, 0.2582, 0.2582]], "relaxed_in": "r²SCAN", "starting_structure": "a calculated one from the Alexandria database"}, "ground_state": {"method": "r²SCAN", "program": "our DFT code", "energy_above_hull_meV_per_atom": 28, "magnetic_order": "none"}, "notes_on_the_results": {"notes": ["The remaining notes are on the crystal's structure and ground state.", "Another structure of this formula, one built by analogy with a form of NiTi₂S₄, in space group C2/m, lies 21 meV per atom below the crystal."]}, "run_times": {"this_property": ["Our DFT code, r²SCAN single point with Bader charges (14 atoms, 7×7×7 k-mesh): 17 s on 4 vCPUs (AMD EPYC)."]}}